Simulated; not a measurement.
{"formula": "RbCoPuS3", "space_group": "Cmcm", "property": "magnetic ground state among collinear orders", "method": {"name": "r²SCAN", "program": "dft", "known_error": "On compounds of Ce, Yb and the actinides in our tests, it told rightly whether a magnet has a net moment or is an antiferromagnet in 29 of 41, and gave moments to 30 of 43 that have no magnetic order."}, "notes": ["The moments are spins alone, and a site's is that within a sphere whose radius is about 0.4 of its atom's shortest bond.", "A label such as S1 counts that element's sites, in the structure's order.", "The values with spin–orbit coupling rest on a further run, with no atom moved and the spins started along c. All the others leave it out. A small change in an actinide's spin doesn't show that the coupling matters little.", "A partly filled 5f shell has several states in r²SCAN, and a calculation can end in one that is up to 0.1 eV per atom above the lowest, with another gap and another ranking of the magnetic orders.", "The moments on plutonium are the spins alone, without the orbital moment, which opposes the spin and is usually as large or larger. The real moments on plutonium, and their order, may be quite different, or they may vanish. With five 5f electrons plutonium's real moment is about 1 μB at most, and with six it is zero, so a larger spin here doesn't mean a larger real moment.", "The fillings of the 5f orbitals in these states weren't compared, so some of the difference between them may not be a coupling of the spins.", "Plain r²SCAN's moments in the antiferromagnetic metals that we tested were about right where the measured ones are large, but 1 to 2 μB too high where those are about 2 μB or less. Plain r²SCAN also gives moments, small or large, to many metals that have no magnetic order.", "r²SCAN puts the filled 5f levels of plutonium too high and the empty ones too low, which can close a gap."], "caution": "Some of these results are doubtful; see the notes after them.", "structure": {"cell": {"a": 3.989, "b": 14.67, "c": 10.405}, "sites": [["Rb", "4c", 0, 0.2636, 0.25], ["Co", "4c", 0, 0.5379, 0.25], ["Pu", "4a", 0, 0, 0], ["S", "4c", 0, 0.9463, 0.25], ["S", "8f", 0, 0.3807, 0.5654]], "relaxed_in": "r²SCAN", "starting_structure": "a calculated one from the Alexandria database"}, "values": {"magnetic_order": "antiferromagnetic", "kind_of_order_is_decided_in_this_method": false, "net_moment_μB_per_formula_unit": 0.0, "site_moments_μB": {"Co": [2.17, -2.17], "Pu": [4.38, -4.38], "S1": [0.13, -0.13], "S2": [0.11, -0.11]}, "with_spin_orbit": {"sizes_of_spin_moments_μB": {"Co": 2.14, "Pu": 4.16}}, "without_it_on_the_same_k_points": {"sizes_of_spin_moments_μB": {"Co": 2.17, "Pu": 4.38}}, "list_of_orders": [{"order": "the ground state's order (spins opposed in all of the Co–Pu pairs at 3.38 Å, none of the Co–Co pairs at 4.04 Å, none of the Pu–Pu pairs at 5.32 Å and none of the Co–Pu pairs at 7.27 Å)", "energy_meV_per_magnetic_atom": -76}, {"order": "Co opposed to Pu (spins opposed in all of the Co–Pu pairs at 3.38 Å, none of the Co–Co pairs at 4.04 Å, none of the Pu–Pu pairs at 5.32 Å and all of the Co–Pu pairs at 7.27 Å)", "energy_meV_per_magnetic_atom": -76}, {"order": "spins opposed in half of the Co–Pu pairs at 3.38 Å, none of the Co–Co pairs at 4.04 Å, all of the Pu–Pu pairs at 5.32 Å and half of the Co–Pu pairs at 7.27 Å", "energy_meV_per_magnetic_atom": -48}, {"order": "parallel spins", "energy_meV_per_magnetic_atom": 0}]}, "ground_state": {"method": "r²SCAN", "program": "dft", "energy_above_hull_meV_per_atom": 0}, "notes_on_the_results": {"notes": ["By their coarse meshes of k-points, the list's energies can be several meV off.", "The magnetic order is undecided, since the lowest states are too close to rank with confidence. One of them has a net moment of 2.0 μB per formula unit, and the values are for another. Spins are opposed in all of the Co–Pu pairs at 3.32 Å and in none of the Co–Co pairs at 3.99 Å. The spins form alternating (012) layers, 2.5 Å apart. The pairs that S bridges at over 140° are Pu–S–Pu at 5.20 Å (146°), all parallel.", "This is the lowest state found from 12 collinear starts. The list's distances and energies, per Co or Pu atom, are from rougher runs with fewer k-points, on the structure relaxed from parallel spins. With the two compared states relaxed and with the full k-points, this state lies 89 meV per Co or Pu atom below parallel spins. The list leaves out further states, from −34 up.", "The ground state's bands, in r²SCAN, touch or overlap only slightly, and that functional can close a real gap."]}}